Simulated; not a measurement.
{"formula": "CuInO(PO4)", "space_group": "Pnma", "property": "a calculation that gave no result", "of": {"calculation": "magnetocrystalline anisotropy", "settings": {"functional": "r2SCAN", "self-consistent": false}}, "method": {"name": "magnetocrystalline anisotropy, for the crystal as relaxed in r²SCAN", "program": "dft"}, "notes": ["The remaining notes are on the crystal's structure and ground state.", "r²SCAN can choose the wrong magnetic order, or give one to a crystal that really has none."], "caution": "The crystal's structure or ground state is in some doubt; see the notes after the results.", "structure": {"cell": {"a": 7.84, "b": 6.645, "c": 7.277}, "sites": [["Cu", "4a", 0, 0, 0], ["In", "4c", 0.1774, 0.25, 0.2874], ["P", "4c", 0.3951, 0.25, 0.8583], ["O", "4c", 0.0681, 0.25, 0.5489], ["O", "4c", 0.2457, 0.25, 0.9925], ["O", "4c", 0.4319, 0.25, 0.3762], ["O", "8d", 0.1215, 0.563, 0.2308]], "relaxed_in": "r²SCAN", "starting_structure": "a measured one from the Crystallography Open Database"}, "ground_state": {"method": "r²SCAN", "program": "dft", "energy_above_hull_meV_per_atom": 15, "magnetic_order": "antiferromagnetic"}, "notes_on_the_results": {"notes": ["The anisotropy is not settled, since second variation couldn't be solved, and self-consistent runs alone aren't made for an order of so low a symmetry. The finest k-mesh has 18 points, with a smearing of 0.05 eV.", "The remaining notes are on the crystal's structure and ground state.", "Without a U, the gap in r²SCAN of a compound with moments on an open d shell can be several times too narrow."]}, "run_times": {"this_calculation": ["r²SCAN single point with force-theorem magnetic anisotropy, stopped by an error (64 atoms, 18 k-points, spin-polarised): 2.6 min on 16 vCPUs (AMD EPYC).", "r²SCAN single point (64 atoms, 18 k-points, spin-polarised): 59 s on 16 vCPUs (AMD EPYC).", "pymatgen, Ewald sums of magnetic dipoles: 1 s on 4 vCPUs (AMD EPYC).", "Together these used 57 vCPU-minutes."]}}